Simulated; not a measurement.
{"formula": "C20H14Co", "space_group": "P-1", "property": "orbital make-up of the electronic states", "method": {"name": "r²SCAN+rVV10, with Löwdin's projections of the states", "program": "our DFT code", "known_error": "In our tests on 61 crystals, our DFT code and VASP agreed within 0.05 eV on a centre and 1 point on a share nine times in ten, but another choice of orbitals often changes a share by 10 to 60% of itself, and typically moves a centre by 0.1 eV, or by 0.3 for an early metal's d and 0.7 for a metal's p."}, "notes": ["Our DFT code projects the states on free atoms' orbitals, made orthogonal by Löwdin's method, and our own script averages over energy, so counts and shares are approximate.", "A shell's centre is the mean energy of the middle 80% of its filled states, over all its element's atoms, and its marks are the means around their 10% and 90% points. Its count includes its share of the bonds, so a formally empty shell has one too.", "Energies are from the valence-band top, and states are counted down to −12 eV, or −17 for C 2p. A shell may have gaps between its marks, so its centre is a mean and needn't be a level. Weight in a distant band can pull a mark far out, and the centre too.", "The shares of the highest filled and the lowest empty state are means over any states that are degenerate with them. Those within 0.3 eV can differ, since a flatter band nearby can outweigh that state.", "The rest of the states lies in shells that aren't named, such as most elements' outer s, or in no orbital, as between the atoms. Most metals' empty p shells aren't projected on, so their neighbours' counts and shares take in part of that weight.", "The remaining notes are on the crystal's structure and ground state.", "Without a U, the gap in r²SCAN+rVV10 of a compound with moments on an open d shell can be several times too narrow.", "r²SCAN+rVV10 can choose the wrong magnetic order, or give one to a crystal that really has none."], "values": {"filled_shells": {"Co 3d": {"electrons_per_atom": 7.6, "centre_eV": -2.59, "lower_mark_eV": -5.1, "upper_mark_eV": -1.4}, "C 2p": {"electrons_per_atom": 3.0, "centre_eV": -7.26, "lower_mark_eV": -12.8, "upper_mark_eV": -3.3}, "H 1s": {"electrons_per_atom": 0.6, "centre_eV": -8.14, "lower_mark_eV": -10.9, "upper_mark_eV": -5.8}}, "shares_within_0.3_eV_of_the_valence_band_top_percent": {"C 2p": 57, "Co 3d": 41, "H 1s": 1, "the rest": 2}, "shares_within_0.3_eV_of_the_conduction_band_bottom_percent": {"C 2p": 77, "Co 3d": 18, "H 1s": 1, "the rest": 4}, "shares_of_the_highest_filled_state_percent": {"C 2p": 57, "Co 3d": 41, "the rest": 2}, "shares_of_the_lowest_empty_state_percent": {"C 2p": 93, "Co 3d": 2, "H 1s": 1, "the rest": 5}}, "structure": {"cell": {"a": 7.649, "b": 9.5, "c": 9.763, "alpha": 74.69, "beta": 74.93, "gamma": 71.76}, "sites": [["Co", "2i", 0.0611, 0.3149, 0.2461], ["C", "2i", 0.0259, 0.7819, 0.3809], ["C", "2i", 0.062, 0.8157, 0.2249], ["C", "2i", 0.0888, 0.1239, 0.85], ["C", "2i", 0.1412, 0.4958, 0.8299], ["C", "2i", 0.1492, 0.5065, 0.6818], ["C", "2i", 0.1663, 0.1808, 0.5453], ["C", "2i", 0.1732, 0.654, 0.6071], ["C", "2i", 0.1775, 0.6301, 0.8465], ["C", "2i", 0.1848, 0.7112, 0.4499], ["C", "2i", 0.2058, 0.7242, 0.7091], ["C", "2i", 0.2288, 0.2057, 0.3864], ["C", "2i", 0.2423, 0.1047, 0.2939], ["C", "2i", 0.2484, 0.7876, 0.1456], ["C", "2i", 0.2705, 0.0921, 0.7763], ["C", "2i", 0.3078, 0.1195, 0.6246], ["C", "2i", 0.3053, 0.1736, 0.1503], ["C", "2i", 0.3065, 0.3275, 0.2988], ["C", "2i", 0.3418, 0.3129, 0.1534], ["C", "2i", 0.364, 0.6859, 0.3669], ["C", "2i", 0.3971, 0.7252, 0.2153], ["H", "2i", 0.0568, 0.1048, 0.9674], ["H", "2i", 0.1155, 0.4027, 0.9168], ["H", "2i", 0.1248, 0.4262, 0.6334], ["H", "2i", 0.1827, 0.6524, 0.948], ["H", "2i", 0.1991, 0.0009, 0.3293], ["H", "2i", 0.2306, 0.8349, 0.685], ["H", "2i", 0.2712, 0.8174, 0.0282], ["H", "2i", 0.3238, 0.1296, 0.0546], ["H", "2i", 0.3165, 0.4213, 0.3366], ["H", "2i", 0.3871, 0.045, 0.8328], ["H", "2i", 0.3911, 0.3915, 0.0601], ["H", "2i", 0.4523, 0.0939, 0.5671], ["H", "2i", 0.4825, 0.6325, 0.421], ["H", "2i", 0.4597, 0.2967, 0.8443]], "relaxed_in": "r²SCAN+rVV10", "starting_structure": "a measured one from the Crystallography Open Database"}, "ground_state": {"method": "r²SCAN+rVV10", "program": "our DFT code", "energy_above_hull_meV_per_atom": 202, "magnetic_order": "antiferromagnetic"}, "run_times": {"this_property": ["Our DFT code, r²SCAN+rVV10 single point with density of states (140 atoms, 48 k-points, 168-point k-mesh for the density of states, spin-polarised): 36 min on 16 vCPUs (Intel Xeon)."]}}